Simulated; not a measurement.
{"formula": "TiV4Fe", "space_group": "C2/m", "property": "relaxed structure and formation energy", "method": {"name": "r²SCAN", "program": "dft", "known_error": "On magnetic metals in our tests, it missed measured formation enthalpies by 0.08 eV per atom and volumes by 2% on average. Its competing phases and elements may have used any of our builds. Put on one zero, their energies agreed within 0.13 meV per atom in nine of ten, but about one magnetic run in fifty ended in another state."}, "notes": ["A learned potential took the relaxation's first steps, and DFT finished it. No distortion of lower symmetry was looked for, except any that an order of spins or orbitals brings, so the crystal may be unstable against one.", "The hull is built from a list of measured and predicted phases of these elements, in the same method. Most of those were relaxed by a learned potential and then loosely by DFT, which in a few left the potential's cell as it was.", "In our tests the cohesive energies of 22 transition metals missed by 0.4 eV per atom on average, and a compound carries its elements' errors in proportion.", "The states at the Fermi level are averaged over about 0.1 eV.", "A label such as V1 counts that element's sites, in the structure's order.", "The formation energy is relative to ω-Ti (lower in r²SCAN than its usual form), bcc V and ferromagnetic bcc Fe.", "Our list of phases has no other structure of this formula, so none was compared.", "r²SCAN puts the magnetic metals Cr, Fe and Co too low in energy beside many of their compounds, so one that has been made can seem unstable, most of all where that element is among its competing phases. In our tests, the formation energies of CoSb, Co₂P, Zr₂Co, HfCo₂, FeGe, FeSi and Cr₃Si lay about 0.1 to 0.2 eV per atom above measured ones, but those of Pt's alloys with Cr or Fe (CrPt₃, FePt, FePt₃ and Fe₃Pt) lay about as far below.", "r²SCAN can give a metal moments that are too large, or that the real one lacks, and can choose the wrong order."], "structure": {"cell": {"a": 9.029, "b": 4.228, "c": 5.241, "beta": 125.16}, "sites": [["Ti", "2a", 0, 0, 0], ["V", "4i", 0.3209, 0, 0.6516], ["V", "4i", 0.3432, 0, 0.1725], ["Fe", "2c", 0, 0, 0.5]], "relaxed_in": "r²SCAN", "before_relaxation": {"source": "a calculated one from the Alexandria database", "space_group": "C2/m", "cell": {"a": 8.973, "b": 4.262, "c": 4.979, "beta": 123.26}, "sites": [["Ti", "2a", 0, 0, 0], ["V", "4i", 0.3205, 0, 0.6567], ["V", "4i", 0.3432, 0, 0.1781], ["Fe", "2c", 0, 0, 0.5]]}}, "values": {"formation_energy_eV_per_atom": -0.017, "energy_above_hull_meV_per_atom": 61, "cohesive_energy_eV_per_atom": 4.69, "band_gap_eV": 0.0, "states_at_fermi_level_per_eV_per_atom": 0.76, "unenhanced_sommerfeld_coefficient_mJ_per_K2_per_mol_of_atoms": 1.79, "density_g_per_cm3": 6.24, "volume_Å3_per_atom": 13.63, "magnetic_order": "antiferromagnetic", "kind_of_order_is_decided_in_this_method": true, "net_moment_μB_per_formula_unit": 0.0, "dimensions_of_bonding": 3, "is_polar": false, "nearest_neighbours_Å": {"V–V": 2.51, "V–Fe": 2.52, "Ti–Fe": 2.62}, "neighbours": {"Ti": "2 Fe at 2.62 Å and 12 V at 2.65 to 2.96 Å", "V1": "8 V (5 at 2.51 to 2.63 and 3 at 3.01 to 3.19 Å), 3 Fe (1 at 2.52 and 2 at 3.03 Å) and 3 Ti (2 at 2.65 and 1 at 2.94 Å)", "V2": "3 Fe (2 at 2.57 and 1 at 3.07 Å), 8 V at 2.61 to 3.01 Å and 3 Ti (1 at 2.68 and 2 at 2.96 Å)", "Fe": "12 V (6 at 2.52 to 2.57 and 6 at 3.03 to 3.07 Å) and 2 Ti at 2.62 Å"}, "lowest_mixture_of_other_formulas": [{"formula": "V17Fe", "space_group": "Cmmm", "share_of_atoms": 0.632, "formation_energy_eV_per_atom": -0.027, "structure_is_from": "our own calculations"}, {"formula": "TiFe", "space_group": "Pm-3m", "share_of_atoms": 0.263, "formation_energy_eV_per_atom": -0.228, "structure_is_from": "the Materials Project"}, {"formula": "TiV2", "space_group": "I4/mmm", "share_of_atoms": 0.105, "formation_energy_eV_per_atom": -0.016, "structure_is_from": "Alexandria"}], "energy_above_that_mixture_meV_per_atom": 61}, "run_times": {"relaxation_and_ground_state": ["The learned potential PET-OMat, first guess at the structure, which DFT may not use (6 atoms): 8 s on 4 vCPUs (AMD EPYC).", "r²SCAN single point, 19 runs (6 atoms): from 12 s (600 k-points, light settings) to 49 s (600 k-points, spin-polarised, light settings) on 4 vCPUs (AMD EPYC), summing to 9.3 min.", "r²SCAN single point, 25 runs (spin-polarised): from 7 s (12 atoms, 288 k-points, light settings) to 43 s (12 atoms, 300 k-points, light settings) on 16 vCPUs (AMD EPYC), summing to 9.3 min.", "r²SCAN relaxation, 7 runs (spin-polarised): from 13 s (12 atoms, 224 k-points, 2 steps) to 39 s (12 atoms, 252 k-points, 12 steps) on 16 vCPUs (AMD EPYC), summing to 3.1 min.", "r²SCAN single point, 7 runs (spin-polarised, light settings): from 33 s (12 atoms, 300 k-points) to 4.9 min (12 atoms, 288 k-points) on 16 vCPUs (AMD EPYC), summing to 16 min.", "r²SCAN single point (6 atoms, 576 k-points, spin-polarised, light settings): 5.9 min on 4 vCPUs (AMD EPYC).", "r²SCAN single point with band energies (12 atoms, 540 k-points, bands at 366 k-points, spin-polarised): 40 s on 16 vCPUs (AMD EPYC).", "Together these used 8.8 vCPU-hours."]}}